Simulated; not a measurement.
{"step": "SiHF* → SiH* + F*", "face": "PtSi(011)", "about": "Part of a network of reactions for the thermal atomic layer deposition of PtSi on itself. The slab was cut from the crystal at rev-vdW-DF2's lattice (a = 5.657, b = 3.626, c = 5.967 Å), and is 8.2 Å thick, with its lowest 50% of atoms held and Si outermost. In rev-vdW-DF2 it had the lowest surface energy of 37 endings of 9 low-index faces that aren't polar, each in its smallest cell, at chemical potentials midway between those of the film's equilibria with its two neighbouring solids. In rev-vdW-DF2's tests of this slab with Cl, CO and an adatom, a finer k-mesh than the energies' moved an energy of adsorption by up to 0.02 eV (1.4%), and more held layers by 0.11 eV (9.7%), where the percentages are of those energies' mean size.", "method": "Plane-wave PAW DFT in our DFT code. rev-vdW-DF2 made the structures and vibrations, from starts that learned potentials proposed, and r²SCAN+rVV10, optB88-vdW and RPBE are single points on those structures. optB88-vdW is close kin to rev-vdW-DF2, so their agreement shows little, and RPBE has no dispersion, so it binds large fragments too weakly. A star marks what is adsorbed. Each fragment is alone in its cell on a clean face, where a film that grows is crowded and rough. Energies are electronic, with no zero-point energy unless they say so. The slab is Pt48Si48, with its lowest 48 atoms held, in a cell of 1.58 nm² by 25 Å, with a dipole correction. Its k-mesh is 2×2 shifted for structures and 2×2 shifted for energies, which are extrapolated from a Gaussian smearing of 0.2 eV. Each energy had a search for lower electronic states. rev-vdW-DF2's also tested for a magnet, and the other methods have spin only where it found one. Wavenumbers are with the slab held still, so by the reduced mass the stretch of a bond to one of its atoms is too low, by up to about half where that atom is much the lighter. Reactants and products are each at their lowest found, and apart, from runs that aren't among those timed here. Atoms count as bonded within 1.22 times the sum of their covalent radii plus 0.1 Å, and hollows of different stacking aren't told apart.", "search": "The learned potential PET-MAD began 18 scans and 40 guesses with the bonds half made, and refined the lowest, which it also tried at 24 other places. Another learned potential climbed from 32 copies of the lowest tops. DFT tried 4 of the lowest paths, and a lower one may exist. Moves between sites and conformers are taken to be faster than the step. One calculator jumped between all these structures, which is the likely cause of any warning on its trajectory's energy.", "known_errors": ["Against 15 barriers of small molecules on Ru, Rh, Ir and NiAl, derived from measurements (three are those of functionals that match molecular beams, one of them RPBE), the mean absolute error was 0.41 eV (46% of the mean size) in rev-vdW-DF2, 0.50 (55%) in r²SCAN+rVV10, 0.35 (39%) in optB88-vdW and 0.16 (18%) in RPBE. On average rev-vdW-DF2 put the 7 from the gas 0.56 eV (77%) too low, the 5 splittings on the surface 0.29 eV (31%) too low and the 3 recombinations 0.28 eV (22%) too high. In rev-vdW-DF2, 29 differences between them of over 0.2 eV (0.87 on average) were 58% off, and 86% had the right sign. So rev-vdW-DF2 missed our pass mark (0.2 eV and 25%, with differences under 50% off and 85% right in sign). RPBE met it. Trends between faces are barely tested. No measured case had a halogen, a precursor or a large ligand, or was on Mo or a silicide.", "A random 162 steps were searched again on PET-MAD alone, about three times as hard and from another seed. In rev-vdW-DF2 its top was over 0.1 eV lower (about 14% of a typical barrier) in 24, and that much higher in 11. Only 10 of the lower ones were converged saddles that lead to the products, and those were at most 0.5 eV lower.", "As a test of the program alone, VASP made r²SCAN+rVV10 single points on the same structures for 1099 steps of smaller fragments without spin. Its barriers differed from our DFT code's by a mean 0.004 eV (0.6% of their mean size), and by at most 0.03."], "outcome": "The top is a saddle that was converged on DFT's forces, with a negative curvature along its mode. DFT relaxations from its two sides gave the structures before and after it. Those could stop at 0.05 eV/Å, so either may be a shelf and no true minimum.", "top_above_the_reactants_eV": {"rev-vdW-DF2": 0.6, "r²SCAN+rVV10": 0.6, "optB88-vdW": 0.66, "RPBE": 0.78, "range": "0.18 eV, 27% of their mean size (0.06 eV without RPBE)"}, "reaction_energy_eV": {"rev-vdW-DF2": -0.38, "r²SCAN+rVV10": -0.51, "optB88-vdW": -0.33, "RPBE": -0.35, "range": "0.18 eV, 46% of their mean size (0.18 eV without RPBE)", "signs": "agree"}, "rates": {"about": "By transition-state theory, at kT/h over the highest in free energy of the top and the two sides, with no tunnelling, diffusion or count of equivalent paths. Where two fragments meet, a constant is per site, and is to be multiplied by both coverages. The adsorbate's atoms vibrate harmonically on a rigid slab, with imaginary modes and those under 50 cm⁻¹ raised to that, which understates the entropy of what is loosely bound.", "°C": [200, 300, 400], "forward": {"rev-vdW-DF2_zero_point_change_to_the_top_eV": -0.04, "rev-vdW-DF2_prefactor_over_the_top_at_300_°C_per_s": "2.1e+12", "log10_rate_constant_per_s": {"rev-vdW-DF2": [6.3, 7.3, 8.1], "r²SCAN+rVV10": [6.3, 7.4, 8.2], "optB88-vdW": [5.7, 6.9, 7.7], "RPBE": [4.4, 5.8, 6.8], "range": [1.9, 1.6, 1.4], "range_without_RPBE": [0.6, 0.5, 0.5]}}, "backward": {"rev-vdW-DF2_zero_point_change_to_the_top_eV": -0.01, "rev-vdW-DF2_prefactor_over_the_top_at_300_°C_per_s": "3.7e+12", "log10_rate_constant_per_s": {"rev-vdW-DF2": [2.2, 4.1, 5.3], "r²SCAN+rVV10": [0.9, 3.0, 4.4], "optB88-vdW": [2.2, 4.0, 5.3], "RPBE": [0.6, 2.7, 4.2], "range": [1.6, 1.4, 1.1], "range_without_RPBE": [1.3, 1.1, 0.9]}}}, "in_rev-vdW-DF2": {"apart": {"SiHF*": "Si to 2 Pt and 1 Si", "F*": "F to 1 Si", "SiH*": "Si to 2 Pt and 1 Si"}, "along_the_path": {"before": {"eV_against_the_top_on_the_structures_mesh": -0.41, "parting_F1–Si2_Å": 1.62, "bonded": "Si to 2 Pt"}, "top": {"eV_against_the_top_on_the_structures_mesh": 0.0, "parting_F1–Si2_Å": 2.25, "bonded": "F to 1 Si; Si to 2 Pt"}, "after": {"eV_against_the_top_on_the_structures_mesh": -0.88, "parting_F1–Si2_Å": 4.01, "bonded": "F to 1 Si; Si to 3 Pt and 2 Si"}}, "at_the_top": {"bonds_to_the_slab_Å": {"F1–Si(s)": [1.71], "Si2–Pt(s)": [2.33, 2.35]}, "own_bonds_Å": {"F1–Si2": 2.25, "Si2–H3": 1.5}, "bader_charge_e": 0.19, "bader_charges_e": {"F1": -0.87, "Si2": 1.65, "H3": -0.6}, "work_function_eV": {"clean": 5.07, "with_it": 4.93}, "d_band_centre_of_the_bonded_atoms_when_clean_eV": -3.4, "largest_move_of_a_slab_atom_Å": 0.29, "wavenumbers_cm-1": "109i 151 169 273 320 442 479 596 2105", "structure_Å": "F1 0.00 0.00 1.35; Si2 2.11 0.60 0.83; H3 2.17 1.23 2.18; Si(s) -0.72 0.23 -0.19; Pt(s) 1.22 1.51 -1.14; Pt(s) 3.33 -0.69 -0.69"}}, "run_times": ["a search for a fragment's poses with the learned potential PET-MAD (99 atoms): 195 s on 16 vCPUs (Intel Xeon).", "a search for a step's saddles with the learned potential PET-MAD (99 atoms): 955 s on 16 vCPUs (AMD EPYC).", "rev-vdW-DF2 search for a saddle and its ends in our DFT code, with the learned potential PET-MAD choosing the steps, 2 runs (99 atoms): 507 to 1,124 s each on 16 vCPUs (AMD EPYC).", "rev-vdW-DF2 relaxation of a slab in our DFT code (96 atoms): 43 s on 16 vCPUs (AMD EPYC).", "rev-vdW-DF2 single point on a slab in our DFT code, with a search for lower electronic states, 3 runs (96 to 99 atoms): 25 to 742 s each on 16 vCPUs (AMD EPYC, Intel Xeon).", "r²SCAN+rVV10 single point on a slab in our DFT code, with a search for lower electronic states, 2 runs (96 to 99 atoms): 137 to 395 s each on 16 vCPUs (AMD EPYC, Intel Xeon).", "optB88-vdW single point on a slab in our DFT code, with a search for lower electronic states, 2 runs (96 to 99 atoms): 42 to 55 s each on 16 vCPUs (AMD EPYC, Intel Xeon).", "RPBE single point on a slab in our DFT code, with a search for lower electronic states, 2 runs (96 to 99 atoms): 25 to 38 s each on 16 vCPUs (AMD EPYC).", "searches for saddles and their ends with a learned potential, and not DFT (99 atoms): 23 s on one shared H100.", "rev-vdW-DF2 force constants of an adsorbate by finite differences in our DFT code (99 atoms): 667 s on 16 vCPUs (Intel Xeon)."]}